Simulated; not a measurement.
{"formula": "Y2Al", "space_group": "Pnma", "property": "surface energy and work function", "of": {"face": "(0 0 1)", "termination": "Y, with Al at 0.32 Å beneath it as cut"}, "method": {"name": "r²SCAN on a slab", "program": "dft", "known_error": "In our r²SCAN tests, work functions were 0.2 eV too low on average and up to 0.7 (37 faces of 16 crystals), and five elements' mean surface energies within 21% of measurement; compounds' are untested."}, "notes": ["The surface stress is rough: in our test on one face of a metal, it went from 0.8 to 1.9 N/m with the mesh and the thickness.", "The cut breaks 17.8 Y–Al (3.13 to 3.20 Å) and 17.8 Y–Y (3.48 to 3.81 Å) bonds per nm², for the two new faces together.", "The slab is bare and stoichiometric. A learned potential (PET-OMat) chose its cut and starting positions, from which r²SCAN relaxed it. A reconstruction may have been missed, and no other thickness was tried."], "structure": {"cell": {"a": 6.617, "b": 5.105, "c": 9.503}, "sites": [["Y", "4c", 0.0285, 0.25, 0.2068], ["Y", "4c", 0.1867, 0.25, 0.5721], ["Al", "4c", 0.2102, 0.25, 0.8946]], "relaxed_in": "r²SCAN", "starting_structure": "a calculated one from the Materials Project", "slab": {"atoms": 24, "thickness_A": 19.0, "surface_cell": {"a": 5.1, "b": 6.62, "gamma": 90.0}}}, "values": {"surface_energy_J_per_m2": 1.29, "work_function_eV": 3.34, "tensile_surface_stress_averaged_over_directions_N_per_m": 0.6, "outer_atoms_move_out_from_slab_middle_A": {"Y": -0.07}}, "ground_state": {"method": "r²SCAN", "program": "dft", "energy_above_hull_meV_per_atom": 0, "magnetic_order": "none"}, "notes_on_the_results": {"notes": ["Another cut of this face gives 1.24 J/m²."]}, "run_times": {"this_property": ["The learned potential PET-OMat, first guess at the structure, which DFT may not use (12 atoms): 10 s on 4 vCPUs (AMD EPYC).", "The learned potential PET-OMat, screening and relaxations of candidate slabs, 3 runs (at most 112 atoms): from 41 s (1 face) to 4.7 min (14 faces) on 16 vCPUs, summing to 6.2 min.", "r²SCAN relaxation in a fixed cell (24 atoms, 32 k-points, cell with vacuum, 6 steps): 85 s on 4 vCPUs (AMD EPYC 9R45).", "r²SCAN relaxation in a fixed cell, 6 runs (cell with vacuum): from 18 s (24 atoms, 48 k-points, 5 steps) to 2.3 min (48 atoms, 16 k-points, 6 steps) on 16 vCPUs, summing to 5.5 min.", "r²SCAN single point, 2 runs: 27 s (12 atoms, 660 k-points) and 54 s (24 atoms, 55 k-points, cell with vacuum) on 4 vCPUs (AMD EPYC 9R45).", "r²SCAN single point, 9 runs: from 8 s (12 atoms, 693 k-points) to 65 s (48 atoms, 36 k-points, cell with vacuum) on 16 vCPUs (AMD EPYC), summing to 3.4 min.", "Together these used 4.2 vCPU-hours.", "These runs were for 7 cuts of its faces together."]}}